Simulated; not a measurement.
{"formula": "Bi2Pd2O7", "space_group": "Fd-3m", "property": "electronic permittivity and Born charges", "method": {"name": "HSE06 perturbation theory, with the ions held, on the structure from r²SCAN", "program": "dft", "known_error": "In our tests of HSE06 on 19 crystals without moments, the electronic permittivity was typically 2% from the measured one, and at worst 35% too low."}, "notes": ["The indices and the reflectance, at normal incidence, hold well below the gap and above the vibrations, and the polarisability is by Clausius and Mossotti's relation.", "Tensors have x along a and y in the plane of a and b, and a Born tensor is that of the atom at its site's listed position, with a row for each direction of the field. An element's sites are numbered in the structure's order.", "The values leave out spin–orbit coupling."], "caution": "Some of these results are doubtful; see the notes after them.", "structure": {"origin_choice": 2, "cell": {"a": 10.387}, "sites": [["Bi", "16c", 0, 0, 0], ["Pd", "16d", 0.5, 0.5, 0.5], ["O", "8a", 0.125, 0.125, 0.125], ["O", "48f", 0.4192, 0.125, 0.125]], "relaxed_in": "r²SCAN", "starting_structure": "a calculated one from the Alexandria database"}, "values": {"electronic_permittivity": 8.83, "refractive_index": 2.97, "principal_refractive_indices": [2.972, 2.972, 2.972], "birefringence": 0.0, "reflectance_below_the_gap": 0.246, "electronic_polarisability_Å3_per_formula_unit": 24.2, "electronic_permittivity_tensor": [[8.83, 0, 0], [0, 8.83, 0], [0, 0, 8.83]], "born_charges_e": [{"site": "Bi", "mean": 5.02, "tensor": [[5.02, 0.26, 0.26], [0.26, 5.02, 0.26], [0.26, 0.26, 5.02]]}, {"site": "Pd", "mean": 3.25, "tensor": [[3.25, -0.85, -0.85], [-0.85, 3.25, -0.85], [-0.85, -0.85, 3.25]]}, {"site": "O1", "mean": -3.34}, {"site": "O2", "mean": -2.2, "tensor": [[-1.6, 0, 0], [0, -2.5, -1.03], [0, -1.03, -2.5]]}]}, "ground_state": {"method": "r²SCAN", "program": "dft", "energy_above_hull_meV_per_atom": 27, "magnetic_order": "none"}, "notes_on_the_results": {"notes": ["Where the gap without exact exchange is narrow or closed, as it is here, HSE06's electronic permittivity can be far off. In our test on PbS, as HSE06 relaxed it, it was 24% too low.", "The structure's stability wasn't tested in HSE06. In r²SCAN a vibration at Γ is imaginary, at 47i cm⁻¹.", "The remaining notes are on the crystal's structure and ground state.", "In our tests on compounds of Rh, Ir, Pd, Pt or Au with oxygen or a halogen, so narrow a gap in r²SCAN was typically 45 to 65% narrower than HSE06's, which may itself be too wide."]}, "run_times": {"this_property": ["HSE06 single point (22 atoms, 3×3×3 k-mesh): 29 s on 16 vCPUs (Intel Xeon).", "HSE06 DFPT permittivity and Born charges with their ground state (22 atoms, 3×3×3 k-mesh, further k-points of its own for the field's response): 1.8 min on 32 vCPUs (Intel Xeon).", "Together these used 65 vCPU-minutes."]}}